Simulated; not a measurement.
{"formula": "Ni3Al7", "space_group": "Im-3m", "property": "orbital make-up of the electronic states", "method": {"name": "r²SCAN, with Löwdin's projections of the states", "program": "our DFT code", "known_error": "In our tests on 61 crystals, our DFT code and VASP agreed within 0.05 eV on a centre and 1 point on a share nine times in ten, but another choice of orbitals often changes a share by 10 to 60% of itself, and typically moves a centre by 0.1 eV, or by 0.3 for an early metal's d and 0.7 for a metal's p."}, "notes": ["Our DFT code projects the states on free atoms' orbitals, made orthogonal by Löwdin's method, and our own script averages over energy, so counts and shares are approximate.", "A shell's centre is the mean energy of the middle 80% of its filled states, over all its element's atoms, and its marks are the means around their 10% and 90% points. Its count includes its share of the bonds, so a formally empty shell has one too.", "Energies are from the Fermi level, and states are counted down to −12 eV, or −17 for Al 3p. A shell may have gaps between its marks, so its centre is a mean and needn't be a level. Weight in a distant band can pull a mark far out, and the centre too.", "Densities of states are of both spins, and are converged to about 5%, except beside narrow peaks and in dips. Those at the Fermi level are averaged over about 0.1 eV, so beside a steep edge they take in its tail.", "The rest of the states lies in shells that aren't named, such as most elements' outer s, or in no orbital, as between the atoms. Most metals' empty p shells aren't projected on, so their neighbours' counts and shares take in part of that weight."], "values": {"filled_shells": {"Ni 3d": {"electrons_per_atom": 8.9, "centre_eV": -2.56, "lower_mark_eV": -4.0, "upper_mark_eV": -1.4}, "Al 3p": {"electrons_per_atom": 2.2, "centre_eV": -3.9, "lower_mark_eV": -8.1, "upper_mark_eV": -0.9}}, "states_at_the_fermi_level_per_eV_per_atom": 0.26, "mean_states_per_eV_per_atom_in_ranges_from_the_fermi_level": {"−1.5 to 0 eV": 0.47, "−0.3 to 0 eV": 0.25, "0 to 0.3 eV": 0.21, "0 to 1.5 eV": 0.23}, "shares_at_the_fermi_level_percent": {"Al 3p": 49, "Ni 3d": 25, "the rest": 26}, "states_at_the_fermi_level_per_eV_per_atom_of_its_element": {"Ni 3d": 0.22, "Al 3p": 0.18}}, "structure": {"cell": {"a": 8.31}, "sites": [["Ni", "12e", 0.3488, 0, 0], ["Al", "12d", 0.25, 0, 0.5], ["Al", "16f", 0.1598, 0.1598, 0.1598]], "relaxed_in": "r²SCAN", "starting_structure": "a calculated one from the Alexandria database"}, "ground_state": {"method": "r²SCAN", "program": "our DFT code", "energy_above_hull_meV_per_atom": 34, "magnetic_order": "none"}, "notes_on_the_results": {"notes": ["Within 1.5 eV of the Fermi level the density of states, per eV and atom and averaged over about 0.1 eV, is highest (0.79) at the lower end of that range. Within 1.5 eV of the Fermi level it is lowest (0.13) at +0.45 eV."]}, "run_times": {"this_property": ["Our DFT code, r²SCAN single point with density of states (20 atoms, 6×6×6 k-mesh, 11×11×11 k-mesh for the density of states): 13 s on 16 vCPUs (AMD EPYC)."]}}